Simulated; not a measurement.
{"formula": "NbW3Mo8", "space_group": "Cmmm", "property": "plasma frequency and Fermi velocity", "method": {"name": "r²SCAN", "program": "The DFT code and BoltzTraP2 26.3.1", "known_error": "In our tests on 28 metals, its plasma frequencies missed the measured ones by 13% in the median and were mostly too high, most of all in the magnets Fe and FeSn, at 1.7 and 2.6 times the measured."}, "notes": ["The sums over the Fermi surface are at 300 K, without spin–orbit coupling. The plasma frequency is Drude's, unscreened. All electrons are taken to have one mean free path λ, which isn't calculated. Correlations that make electrons heavier are left out."], "caution": "Some of these results are doubtful; see the notes after them.", "structure": {"cell": {"a": 4.473, "b": 9.504, "c": 8.964}, "sites": [["Nb", "2a", 0, 0, 0], ["W", "2d", 0, 0, 0.5], ["W", "4j", 0, 0.3332, 0.5], ["Mo", "4i", 0, 0.3315, 0], ["Mo", "4l", 0, 0.5, 0.2508], ["Mo", "8n", 0, 0.1673, 0.2522]], "relaxed_in": "r²SCAN", "starting_structure": "a calculated one from the Alexandria database"}, "values": {"plasma_frequency_eV": 7.32, "rms_fermi_velocity_1e5_m_per_s": 8.28, "resistivity_times_mean_free_path_1e-16_ohm_m2": 7.95, "lowest_plasma_frequency_eV": 7.12, "highest_plasma_frequency_eV": 7.55, "resistivity_times_mean_free_path_along_best_axis_1e-16_ohm_m2": 7.27, "resistivity_times_mean_free_path_along_worst_axis_1e-16_ohm_m2": 8.48}, "ground_state": {"method": "r²SCAN", "program": "dft", "energy_above_hull_meV_per_atom": 11, "magnetic_order": "none"}, "notes_on_the_results": {"notes": ["The plasma frequency is 7.55 eV along b, 7.30 along a and 7.12 along c, with a root mean square of 7.32. On their own k-mesh, these sums have 0.48 states per eV and atom at the Fermi level.", "The resistivity times λ is 7.27 × 10⁻¹⁶ Ω m² along b, 8.22 along a and 8.48 along c, with a harmonic mean of 7.95.", "A check of the slopes at some points suggests that the interpolation makes the plasma frequency about 3% too low."]}, "run_times": {"this_property": ["r²SCAN single point with band energies, 25 runs (12 atoms, 240 k-points): from 16 s (bands at 88 k-points) to 37 s (bands at 897 k-points) on 16 vCPUs (AMD EPYC), summing to 12 min.", "BoltzTraP2, band interpolation and Boltzmann transport, 4 runs (12 atoms): from 12 s (11 bands, 88 irreducible k-points) to 25 s (13 bands, 1,328 irreducible k-points) on 4 vCPUs (AMD EPYC), summing to 69 s.", "BoltzTraP2, band interpolation and Boltzmann transport, 2 runs (12 atoms): 50 s (12 bands, 3,645 irreducible k-points) and 10 min (13 bands, 9,864 irreducible k-points) on 32 vCPUs (AMD EPYC).", "Together these used 9.0 vCPU-hours."]}}